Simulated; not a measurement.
{"film": "amorphous InGaZnO₄ (cooled at 270 K/ps)", "defect": "one added H", "method": "Plane-wave PAW DFT in VASP 6.6.1, with the potentials In_d, Ga_d_GW, Zn, O and H, at 450 eV, in a periodic amorphous cell of about 72 metal atoms, made self-consistent at the one k-point (¼, ¼, ¼). Each run begins with a rough one in PBEsol, which in a charged cell gives a BRMIX warning, as it starts from neutral atoms. Every run is a single point at a structure that r²SCAN relaxed in our DFT code, in a cell that a learned potential had quenched. A defect's structure is a minimum from a search about one site. It needn't be the lowest there, nor its charge the stable one. The cell has one defect for about 100 O, and a uniform background cancels any charge. Its O are matched to the perfect film's by the least movement, which also names any vacant site, and a distance from the defect is from the nearest of that site and its H. r²SCAN and LAK are meta-GGAs, and HSE06 is a screened hybrid. A quadrupole coupling, as NMR sees it, is C_Q = eQV_zz/h, where V_zz is the largest principal value in size of the electric field gradient at the nucleus, with the atoms at rest and no spin. η is that tensor's asymmetry, from 0 to 1, and near 1 the sign of C_Q means little. Q is 2.85783 for ²H, −25.58 for ¹⁷O, 772 for ¹¹⁵In, 107 for ⁷¹Ga and 122 for ⁶⁷Zn, in mb (Pyykkö, Mol. Phys. 116, 1328, 2018), the last good to 8%. The cores are frozen, so their polarisation is left out. The atoms described are any H, any hydroxyl's O, the nearest metal to any H on metal and, where electrons are trapped, the nearby metal or pair of metals whose spheres gain most s electrons in r²SCAN. Beside an H, those must also match the metals that hold the electrons in our DFT code. If that leaves no O or no metal, the most changed one is added, which is that within 4 Å whose 1s level the defect moves most, up or down. In, Ga and Zn count as bonded to O within 2.65, 2.35 and 2.5 Å, and to H within 2.45, 2.2 and 2.25, and H to O within 1.3.", "film's_making": "The film is modelled by 8 cubic, periodic and stoichiometric cells of 168 atoms, with no surface and no hydrogen of their own. A learned potential cooled each from a melt, at 270 K/ps from 1,900 to 700 K, at no pressure. r²SCAN relaxed the cells to zero pressure, though a cube keeps a shear stress of about 1 GPa, and aged them: it put a vacancy (neutral, and +2) or a proton at each O, or a hydride beside each metal atom, relaxed, undid that and relaxed again, and kept any form that was over 0.04 eV lower with no O–O or metal–metal bond. A wider search can still find lower ones. A sputtered or ALD film isn't made so, and its structure may differ.", "known_errors": "Against PySCF's r²SCAN with all electrons in 11 small molecules, the gradients at In, Ga and Zn were on average 10 to 12% too small with the usual potentials, and 2 to 4% with semicore ones, which free the next s and p shells. With either they were about 4% too small at O, and 3% too large at H. In four cells of amorphous InGaZnO₄, semicore potentials raised In's by 10%, Ga's by 9% and Zn's by 4%. No value here is corrected for that. In five defects' cells with the usual potentials, a cutoff of 600 eV or four k-points moved an element's in r²SCAN by under 1% on average. No larger cell was tried, and no second code has repeated a film.", "lab_check": "Against seven measured couplings of Zn, Ga and O in crystalline oxides and hydroxides, r²SCAN's median miss was 20%, which misses our bar of 15%, LAK's 20% and HSE06's 18%. r²SCAN's were 20 to 26% too small at three Ga, 43% at the one Zn, and up to 17% too large at three O. With semicore potentials, which we tried afterwards, its median miss was 18%. We found none at In or H, or in a film.", "series": "Quadrupole couplings: added H atoms in amorphous InGaZnO₄ (cooled at 270 K/ps)", "cell": {"name": "cell 5, site 145", "atoms_with_no_defect": "In24 Ga24 Zn24 O96", "side_Å": 12.91, "film's_density_g/cm³": 5.75}, "charge": "−1", "hydrogen_is": "a hydroxyl", "atoms_within_4_Å_of_the_defect_or_described_below,_by_their_numbers_in_this_cell,_xyz_in_Å": "H 168: 0.00 0.00 0.00; O 94: -0.89 -0.31 -0.30; O 127: 1.58 0.15 0.62; Zn 70: -0.72 -1.73 1.00; Ga 29: 1.55 0.89 -1.42; O 156: 0.16 2.10 -1.08; O 145: 1.26 -0.87 -1.96; Ga 42: -1.65 1.46 -1.21; In 10: -0.84 -1.22 -2.51; O 166: 0.89 -2.81 0.84; In 6: 2.62 -1.69 0.58; Ga 26: 2.12 1.12 2.09; O 93: -1.48 0.78 -2.91; O 128: 0.89 2.50 2.11; O 167: -3.25 1.01 -0.36; O 111: -1.39 -2.13 2.71; O 104: 3.17 1.73 -1.11; O 119: -2.00 -3.19 0.33; O 108: 1.51 1.44 -3.39; In 20: -0.73 1.87 3.48; Zn 71: 0.26 0.00 4.86", "about_this_form": ["Its H is bonded as at charge +1, and metals nearby trap the two further electrons. Except in Ga-rich films with no In, such forms nearly always lie over their site's form at +1 in HSE06, even with the Fermi level at the conduction edge.", "The film doesn't go back once this defect is undone, so its changes include a lasting rearrangement."], "nuclei": [{"nucleus": "²H of atom 168", "is": "a hydroxyl's H", "neighbours_(and_how_many_O_each_metal_has)": "nearest O at 0.991 and 1.71 Å; its O has Zn at 1.94 Å (4 O), Ga at 2.13 Å (5 O), In at 2.39 Å (6 O)", "C_Q_MHz": {"r²SCAN": 0.212, "LAK": 0.21, "HSE06": 0.214}, "η": {"r²SCAN": 0.12, "LAK": 0.12, "HSE06": 0.12}}, {"nucleus": "¹⁷O of atom 94", "is": "a hydroxyl's O", "neighbours_(and_how_many_O_each_metal_has)": "Zn at 1.94 Å (4 O), Ga at 2.13 Å (5 O), In at 2.39 Å (6 O); H at 0.991 Å", "from_the_defect_Å": 0.99, "in_the_perfect_film": "Zn at 1.94 Å (4 O), Zn at 1.99 Å (4 O), In at 2.13 Å (5 O), Zn at 2.22 Å (4 O)", "moved_from_there_Å": 3.71, "in_the_perfect_film_in_r²SCAN": {"C_Q_MHz": -1.52, "η": 0.92}, "C_Q_MHz": {"r²SCAN": 4.77, "LAK": 4.71, "HSE06": 4.84}, "η": {"r²SCAN": 0.79, "LAK": 0.93, "HSE06": 0.79}}, {"nucleus": "¹¹⁵In of atom 20", "is": "a metal with a share of the trapped electrons", "neighbours": "O at 1.99, 2.20 and 2.21 Å; nearest metal Zn at 2.53 Å", "from_the_defect_Å": 4.02, "in_the_perfect_film": "O at 2.02, 2.13, 2.14, 2.18 and 2.31 Å; nearest metal Ga at 3.03 Å", "moved_from_there_Å": 0.67, "s_electrons_gained_in_r²SCAN": 0.16, "in_the_perfect_film_in_r²SCAN": {"C_Q_MHz": 281, "η": 0.88}, "C_Q_MHz": {"r²SCAN": 367, "LAK": -370, "HSE06": -387}, "η": {"r²SCAN": 1.0, "LAK": 0.99, "HSE06": 0.99}}, {"nucleus": "⁶⁷Zn of atom 71", "is": "a metal with a share of the trapped electrons", "neighbours": "O at 1.85, 2.08 and 2.13 Å; nearest metal In at 2.53 Å", "from_the_defect_Å": 4.87, "in_the_perfect_film": "O at 1.87, 1.94, 2.01 and 2.12 Å; nearest metal In at 3.10 Å", "moved_from_there_Å": 0.2, "s_electrons_gained_in_r²SCAN": 0.06, "in_the_perfect_film_in_r²SCAN": {"C_Q_MHz": 30.7, "η": 0.73}, "C_Q_MHz": {"r²SCAN": -29.0, "LAK": -29.3, "HSE06": -30.3}, "η": {"r²SCAN": 0.43, "LAK": 0.47, "HSE06": 0.45}}], "other_atoms_within_4_Å": {"columns": "the atom (and its neighbours), its distance from the defect in Å, C_Q in MHz in the perfect film in r²SCAN, the same here in r²SCAN, LAK and HSE06, and η here in r²SCAN", "rows": ["O 127 (InGa2, was InGa2Zn) 1.71 2.90 -3.87 -3.72 -3.95 0.91", "Zn 70 (4 O) 2.13 42.6 25.9 26.2 26.5 0.65", "Ga 29 (5 O) 2.28 24.7 18.7 19.2 19.5 0.54", "O 156 (InGa2) 2.37 4.62 4.27 4.00 4.40 0.80", "O 145 (In2Ga) 2.49 5.24 5.10 4.84 5.26 0.56", "Ga 42 (5 O, was 4 O) 2.51 15.4 -16.7 -16.9 -17.4 0.47", "In 10 (6 O, was 5 O) 2.91 222 148 147 156 0.89", "O 166 (InZn3) 3.06 1.78 2.14 1.94 2.23 0.48", "In 6 (5 O) 3.17 367 254 252 266 0.69", "Ga 26 (4 O) 3.18 13.6 20.6 20.5 21.2 0.41", "O 93 (InGaZn) 3.36 4.74 3.89 3.67 4.06 0.66", "O 128 (InGa2) 3.39 6.50 6.46 6.06 6.66 0.36", "O 167 (InGaZn) 3.43 5.55 6.26 5.88 6.45 0.42", "O 111 (GaZn2, was GaZn3) 3.72 -3.27 4.62 4.33 4.75 0.47", "O 104 (InGaZn) 3.78 6.32 6.32 5.99 6.50 0.17", "O 119 (Ga3Zn, was Ga3) 3.78 3.61 -3.24 -3.12 -3.34 0.77", "O 108 (InGa2) 3.98 4.62 -4.11 -3.88 -4.27 0.92"]}, "run_times": ["r²SCAN ground state, with core levels and field gradients, in VASP, 2 runs (168 to 169 atoms): 610 to 611 s each on 16 vCPUs (Intel Xeon).", "LAK ground state, with core levels and field gradients, in VASP (169 atoms): 916 s on 16 vCPUs (Intel Xeon).", "HSE06 ground state, with core levels and field gradients, in VASP (169 atoms): 2,814 s on 16 vCPUs (Intel Xeon)."]}